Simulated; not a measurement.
{"series": "Permittivity and gap: rutile TiO₂ with n times 1 S for O, in the lowest arrangement found, stress-free", "what_changes": "the share", "about": "These values are gathered from the members' own records, and the series may have further members that aren't given here. A pair of members is compared in the methods that have both. The methods disagree on it if two put it in opposite orders, each by more than any stated margin, and it's otherwise too close to tell if one is within that margin. Signs are counted likewise. A percentage is null where the mean size is within the margin. Agreement between methods doesn't show that they're right.", "quantities": [{"quantity": "1000 over the mean static permittivity", "methods_and_checks": [{"for": ["n = 0"], "about": "DFT in VASP at 0 K, in small ordered cells, from structures that the learned potential PET-MAD proposed. Each functional has its own relaxations. A ferroelectric cell's permittivity is that of one frozen domain. So a dopant or strain that makes it more polar can lower it here, and yet raise it at room temperature, by bringing the Curie point nearer. No such permittivity has a check against measurements. Of the checks against measurements that bear on such cells, r²SCAN+rVV10 passed 1 and missed 2, as the members' records say. Undoped rutile TiO₂ is much too soft here. Its permittivity in r²SCAN+rVV10 is about 270 along a and 440 along c, against a measured 90 and 167 at room temperature, and 115 and 251 at 4 K (Samara and Peercy). So it probably turns polar too readily with strain or dopants. In PBEsol even the stress-free crystal distorts, by its vibration at (½, ½, ¼), which the real one doesn't."}, {"for": ["n = 1 in 16 formula units, Ti₁₆O₃₁S", "n = 1 in 8 formula units, Ti₈O₁₅S"], "about": "DFT in VASP at 0 K, in small ordered cells, from structures that the learned potential PET-MAD proposed. Each functional has its own relaxations. A ferroelectric cell's permittivity is that of one frozen domain. So a dopant or strain that makes it more polar can lower it here, and yet raise it at room temperature, by bringing the Curie point nearer. No such permittivity has a check against measurements. Of the checks against measurements that bear on such cells, r²SCAN+rVV10 passed 1 and missed 3, as the members' records say. It missed the check of changes with doping and alloying. A doped cell is one arrangement in one shape of cell, either of which can decide the sign of a change. Undoped rutile TiO₂ is much too soft here. Its permittivity in r²SCAN+rVV10 is about 270 along a and 440 along c, against a measured 90 and 167 at room temperature, and 115 and 251 at 4 K (Samara and Peercy). So it probably turns polar too readily with strain or dopants. In PBEsol even the stress-free crystal distorts, by its vibration at (½, ½, ¼), which the real one doesn't."}], "members": [{"member": "n = 0", "note": "Its own record lists a doubt.", "r²SCAN+rVV10": 3.1, "PBEsol": 2.1, "LDA": 4.1}, {"member": "n = 1 in 16 formula units, Ti₁₆O₃₁S", "note": "By formal charges, its ions' shifts give a polarisation in µC/cm² of 4.1 in r²SCAN+rVV10, 4.8 in PBEsol and 2.7 in the LDA. Its own record lists a doubt.", "r²SCAN+rVV10": 3.8, "PBEsol": 2.4, "LDA": 3.5}, {"member": "n = 1 in 8 formula units, Ti₈O₁₅S", "note": "By formal charges, its ions' shifts give a polarisation in µC/cm² of 28.7 in r²SCAN+rVV10, 31.7 in PBEsol and 23.7 in the LDA. Its own record lists a doubt.", "r²SCAN+rVV10": 12.5, "PBEsol": 13.7, "LDA": 11.4}], "agreement": {"margin": 0.4, "all methods": {"on_each_member's_sign": {"agree": 3, "disagree": 0}, "on_each_pair's_order": {"agree": 2, "disagree": 1}}, "PBEsol against r²SCAN+rVV10": {"on_each_member's_sign": {"agree": 3, "disagree": 0}, "on_each_pair's_order": {"agree": 2, "disagree": 0, "too_close_to_tell": 1}, "mean_difference": -0.4, "mean_absolute_difference_as_percent_of_the_mean_size": 18.6, "mean_absolute_difference_in_changes_between_members_as_percent_of_their_mean_size": 27.7}, "LDA against r²SCAN+rVV10": {"on_each_member's_sign": {"agree": 3, "disagree": 0}, "on_each_pair's_order": {"agree": 2, "disagree": 1}, "mean_difference": -0.133, "mean_absolute_difference_as_percent_of_the_mean_size": 12.4, "mean_absolute_difference_in_changes_between_members_as_percent_of_their_mean_size": 22.3}}}, {"quantity": "the permittivity between fields of ±1 MV/cm along the most polarisable axis", "methods_and_checks": [{"for": ["n = 0"], "about": "DFT in VASP at 0 K, in small ordered cells, from structures that the learned potential PET-MAD proposed. Each functional has its own relaxations. Of the checks against measurements that bear on such cells, r²SCAN+rVV10 passed none and missed 1, as the members' records say."}, {"for": ["n = 1 in 16 formula units, Ti₁₆O₃₁S", "n = 1 in 8 formula units, Ti₈O₁₅S"], "about": "DFT in VASP at 0 K, in small ordered cells, from structures that the learned potential PET-MAD proposed. Each functional has its own relaxations. Of the checks against measurements that bear on such cells, r²SCAN+rVV10 passed none and missed 1, as the members' records say. A doped cell is one arrangement in one shape of cell, either of which can decide the sign of a change."}], "members": [{"member": "n = 0", "note": "Its own record lists a doubt.", "r²SCAN+rVV10": 304.0, "PBEsol": 415.0, "LDA": 272.0}, {"member": "n = 1 in 16 formula units, Ti₁₆O₃₁S", "note": "Its own record lists a doubt.", "r²SCAN+rVV10": 249.0, "PBEsol": 287.0, "LDA": 268.0}, {"member": "n = 1 in 8 formula units, Ti₈O₁₅S", "note": "Its own record lists a doubt.", "r²SCAN+rVV10": 105.0, "PBEsol": 96.1, "LDA": 132.0}], "agreement": {"margin": 8.2, "all methods": {"on_each_member's_sign": {"agree": 3, "disagree": 0}, "on_each_pair's_order": {"agree": 2, "disagree": 0, "too_close_to_tell": 1}}, "PBEsol against r²SCAN+rVV10": {"on_each_member's_sign": {"agree": 3, "disagree": 0}, "on_each_pair's_order": {"agree": 3, "disagree": 0}, "mean_difference": 46.7, "mean_absolute_difference_as_percent_of_the_mean_size": 24.0, "mean_absolute_difference_in_changes_between_members_as_percent_of_their_mean_size": 60.3}, "LDA against r²SCAN+rVV10": {"on_each_member's_sign": {"agree": 3, "disagree": 0}, "on_each_pair's_order": {"agree": 2, "disagree": 0, "too_close_to_tell": 1}, "mean_difference": 4.67, "mean_absolute_difference_as_percent_of_the_mean_size": 11.9, "mean_absolute_difference_in_changes_between_members_as_percent_of_their_mean_size": 29.6}}}, {"quantity": "the gap, in eV", "methods_and_checks": [{"for": ["n = 0"], "about": "DFT in VASP at 0 K, in small ordered cells, from structures that the learned potential PET-MAD proposed. Each functional has its own relaxations, but for the hybrids and any G₀W₀, which are on the r²SCAN+rVV10 structures. Of the checks against measurements that bear on such cells, HSE06 passed 1 and missed none, as the members' records say."}, {"for": ["n = 1 in 16 formula units, Ti₁₆O₃₁S", "n = 1 in 8 formula units, Ti₈O₁₅S"], "about": "DFT in VASP at 0 K, in small ordered cells, from structures that the learned potential PET-MAD proposed. Each functional has its own relaxations, but for the hybrids and any G₀W₀, which are on the r²SCAN+rVV10 structures. Of the checks against measurements that bear on such cells, HSE06 passed 1 and missed none, as the members' records say. A doped cell is one arrangement in one shape of cell, either of which can decide the sign of a change."}], "members": [{"member": "n = 0", "note": "Its own record lists a doubt.", "r²SCAN+rVV10": 2.21, "PBEsol": 1.87, "LDA": 1.84, "HSE06": 3.4, "dielectric-dependent hybrid": 3.0, "G₀W₀": 3.56}, {"member": "n = 1 in 16 formula units, Ti₁₆O₃₁S", "note": "Its own record lists a doubt.", "r²SCAN+rVV10": 1.56, "PBEsol": 1.32, "LDA": 1.23, "HSE06": 2.46, "dielectric-dependent hybrid": 2.23}, {"member": "n = 1 in 8 formula units, Ti₈O₁₅S", "note": "Its own record lists a doubt.", "r²SCAN+rVV10": 1.77, "PBEsol": 1.5, "LDA": 1.38, "HSE06": 2.69, "dielectric-dependent hybrid": 2.44}], "agreement": {"margin": 0.02, "all methods": {"on_each_member's_sign": {"agree": 3, "disagree": 0}, "on_each_pair's_order": {"agree": 3, "disagree": 0}}, "PBEsol against r²SCAN+rVV10": {"on_each_member's_sign": {"agree": 3, "disagree": 0}, "on_each_pair's_order": {"agree": 3, "disagree": 0}, "mean_difference": -0.283, "mean_absolute_difference_as_percent_of_the_mean_size": 15.3, "mean_absolute_difference_in_changes_between_members_as_percent_of_their_mean_size": 15.4}, "LDA against r²SCAN+rVV10": {"on_each_member's_sign": {"agree": 3, "disagree": 0}, "on_each_pair's_order": {"agree": 3, "disagree": 0}, "mean_difference": -0.363, "mean_absolute_difference_as_percent_of_the_mean_size": 19.7, "mean_absolute_difference_in_changes_between_members_as_percent_of_their_mean_size": 9.2}, "HSE06 against r²SCAN+rVV10": {"on_each_member's_sign": {"agree": 3, "disagree": 0}, "on_each_pair's_order": {"agree": 3, "disagree": 0}, "mean_difference": 1.0, "mean_absolute_difference_as_percent_of_the_mean_size": 54.3, "mean_absolute_difference_in_changes_between_members_as_percent_of_their_mean_size": 44.6}, "dielectric-dependent hybrid against r²SCAN+rVV10": {"on_each_member's_sign": {"agree": 3, "disagree": 0}, "on_each_pair's_order": {"agree": 3, "disagree": 0}, "mean_difference": 0.71, "mean_absolute_difference_as_percent_of_the_mean_size": 38.4, "mean_absolute_difference_in_changes_between_members_as_percent_of_their_mean_size": 18.5}}}]}